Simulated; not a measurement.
{"formula": "Y5Ru2Pt", "space_group": "I4/mcm", "property": "magnetic ground state among collinear orders", "method": {"name": "r²SCAN", "program": "dft", "known_error": "On metals with no moment on V to Ni or in an f shell in our tests, it told rightly whether a magnet has a net moment or is an antiferromagnet in 4 of 7, gave moments to 7 of 18 that have no magnetic order, and made weak magnets' moments several times too large. Its competing phases and elements may have used any of our builds. Put on one zero, their energies agreed within 0.13 meV per atom in nine of ten, but about one magnetic run in fifty ended in another state."}, "notes": ["The moments are spins alone, and a site's is that within a sphere whose radius is about 0.4 of its atom's shortest bond.", "A label such as Y2 counts that element's sites, in the structure's order.", "The values with spin–orbit coupling rest on a further run, with no atom moved and the spins started along c. All the others leave it out."], "caution": "Some of these results are doubtful; see the notes after them.", "structure": {"cell": {"a": 7.359, "c": 14.07}, "sites": [["Y", "4c", 0, 0, 0], ["Y", "16l", 0.1762, 0.6762, 0.1407], ["Ru", "8h", 0.3779, 0.8779, 0], ["Pt", "4a", 0, 0, 0.25]], "relaxed_in": "r²SCAN", "starting_structure": "a calculated one from the Alexandria database"}, "values": {"magnetic_order": "ferromagnetic", "kind_of_order_is_decided_in_this_method": false, "net_moment_μB_per_formula_unit": 0.53, "magnetisation_T": 0.032, "site_moments_μB": {"Y2": 0.03, "Ru": 0.07}, "spin_polarisation_at_fermi_level_percent": -4, "with_spin_orbit": {"net_spin_moment_μB_per_formula_unit": 0.34}, "without_it_on_the_same_k_points": {"net_spin_moment_μB_per_formula_unit": 0.5}, "list_of_orders": [{"order": "parallel spins", "energy_meV_per_magnetic_atom": -3.6}, {"order": "no moments", "energy_meV_per_magnetic_atom": 0}]}, "ground_state": {"method": "r²SCAN", "program": "dft", "energy_above_hull_meV_per_atom": 23}, "notes_on_the_results": {"notes": ["By their coarse meshes of k-points, the list's energies can be several meV off.", "The polarisation is averaged over about 0.1 eV, and is negative since it favours the minority spin.", "The magnetic order is undecided, since the lowest states are too close to rank with confidence. One of them has no moments, and the values are for another. DFT often gives a metal weak moments that the real one lacks, so this one's may not be real.", "This is the lowest state found from 11 collinear starts. The list's distances and energies, per Ru, are from rougher runs with fewer k-points, on the structure relaxed from parallel spins. With the full k-points, and relaxed only where that promised a gain, the best other state lies 2.8 meV per Ru higher. Most of the moment lies outside the spheres of the atoms that count as magnetic, so these energies aren't couplings between those atoms' spins."]}}